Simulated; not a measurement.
{"formula": "MnPtSb6", "space_group": "C2/m", "property": "relaxed structure and formation energy", "method": {"name": "r²SCAN+rVV10", "program": "dft"}, "notes": ["A learned potential took the relaxation's first steps, and DFT finished it. No distortion of lower symmetry was looked for, except any that an order of spins or orbitals brings, so the crystal may be unstable against one.", "The values with spin–orbit coupling rest on a further run, with no atom moved and the spins started along c. All the others leave it out.", "The hull is built from a list of measured and predicted phases of these elements, in the same method. Most of those were relaxed by a learned potential and then loosely by DFT, which in a few left the potential's cell as it was.", "In our tests the cohesive energies of 22 transition metals missed by 0.4 eV per atom on average, and a compound carries its elements' errors in proportion.", "The states at the Fermi level are averaged over about 0.1 eV.", "A label such as Sb1 counts that element's sites, in the structure's order.", "Our list of phases has no other structure of this formula, so none was compared.", "r²SCAN+rVV10 can give a metal moments that are too large, or that the real one lacks, and can choose the wrong order."], "structure": {"cell": {"a": 13.241, "b": 9.41, "c": 9.424, "beta": 134.74}, "sites": [["Mn", "4e", 0.25, 0.25, 0], ["Pt", "4f", 0.25, 0.25, 0.5], ["Sb", "4i", 0.1565, 0, 0.5065], ["Sb", "4i", 0.161, 0, 0.8171], ["Sb", "8j", 0.0027, 0.3468, 0.6611], ["Sb", "8j", 0.1533, 0.1586, 0.1521]], "relaxed_in": "r²SCAN+rVV10", "before_relaxation": {"source": "a calculated one from the Alexandria database", "space_group": "C2/m", "cell": {"a": 13.238, "b": 9.376, "c": 9.353, "beta": 134.91}, "sites": [["Mn", "4e", 0.25, 0.25, 0], ["Pt", "4f", 0.25, 0.25, 0.5], ["Sb", "4i", 0.1523, 0, 0.5008], ["Sb", "4i", 0.1713, 0, 0.8313], ["Sb", "8j", 0.0085, 0.3442, 0.6702], ["Sb", "8j", 0.1553, 0.1619, 0.147]]}}, "values": {"formation_energy_eV_per_atom": -0.201, "energy_above_hull_meV_per_atom": 57, "cohesive_energy_eV_per_atom": 3.5, "band_gap_eV": 0.0, "states_at_fermi_level_per_eV_per_atom": 0.39, "unenhanced_sommerfeld_coefficient_mJ_per_K2_per_mol_of_atoms": 0.91, "density_g_per_cm3": 7.81, "volume_Å3_per_atom": 26.06, "magnetic_order": "antiferromagnetic", "kind_of_order_is_decided_in_this_method": true, "net_moment_μB_per_formula_unit": 0.0, "formation_energy_with_spin_orbit_eV_per_atom": -0.193, "band_gap_with_spin_orbit_eV": 0.0, "states_at_fermi_level_with_spin_orbit_per_eV_per_atom": 0.38, "dimensions_of_bonding": 3, "is_polar": false, "nearest_neighbours_Å": {"Mn–Sb": 2.65, "Pt–Sb": 2.68}, "neighbours": {"Mn": "6 Sb at 2.65 Å [octahedron, angles 84 to 96°]", "Pt": "6 Sb (4 at 2.68 and 2 at 2.69 Å) [octahedron, angles 84 to 96°]", "Sb1": "2 Pt at 2.68 Å and 2 Sb at 2.89 and 2.99 Å", "Sb2": "2 Mn at 2.65 Å and 2 Sb at 2.89 and 2.99 Å", "Sb3": "1 Mn at 2.65 Å, 1 Pt at 2.68 Å and 2 Sb at 2.88 and 2.99 Å", "Sb4": "1 Mn at 2.65 Å, 1 Pt at 2.69 Å and 2 Sb at 2.88 and 2.99 Å"}, "lowest_mixture_of_other_formulas": [{"formula": "PtSb2", "space_group": "Pa-3", "share_of_atoms": 0.375, "formation_energy_eV_per_atom": -0.53, "structure_is_from": "the Materials Project"}, {"formula": "Sb", "share_of_atoms": 0.375}, {"formula": "MnSb", "space_group": "P6_3/mmc", "share_of_atoms": 0.25, "formation_energy_eV_per_atom": -0.24, "structure_is_from": "the Materials Project"}], "energy_above_that_mixture_meV_per_atom": 57}, "notes_on_the_results": {"notes": ["The formation energy is relative to antiferromagnetic δ-Mn (lower in r²SCAN+rVV10 than its usual form), fcc Pt and rhombohedral Sb.", "The relaxed crystal is itself among the listed phases, one from Alexandria."], "on_the_method": {"known_error": "On compounds with a large volume per atom in our tests, it missed measured formation enthalpies by 0.06 eV per atom and volumes by 1.7% on average. Its competing phases and elements may have used any of our builds. Put on one zero, their energies agreed within 0.13 meV per atom in nine of ten, but about one magnetic run in fifty ended in another state."}}, "run_times": {"relaxation_and_ground_state": ["The learned potential PET-OMat, first guess at the structure, which DFT may not use (16 atoms): 9 s on 4 vCPUs (AMD EPYC).", "r²SCAN+rVV10 single point, 33 runs: from 11 s (16 atoms, 105 k-points, light settings) to 2.5 min (32 atoms, 72 k-points, spin-polarised, light settings) on 16 vCPUs, summing to 25 min.", "r²SCAN+rVV10 relaxation, 5 runs (spin-polarised): from 37 s (16 atoms, 105 k-points, 7 steps) to 2.2 min (16 atoms, 6×6×6 k-mesh, 6 steps) on 16 vCPUs, summing to 7.7 min.", "r²SCAN+rVV10 single point with band energies (16 atoms, 6×6×6 k-mesh, bands at 299 k-points, spin-polarised): 3.3 min on 16 vCPUs (Intel Xeon).", "r²SCAN+rVV10 single point with density of states (16 atoms, 45 k-points, 360-point k-mesh for the density of states, spin-polarised): 75 s on 16 vCPUs (Intel Xeon).", "r²SCAN+rVV10+SOC single point with density of states (16 atoms, 45 k-points, 360-point k-mesh for the density of states): 73 s on 16 vCPUs (AMD EPYC).", "Together these used 10 vCPU-hours."]}}